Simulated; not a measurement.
{"formula": "LiBa2Pb6", "space_group": "Fm-3m", "property": "electric field gradients and quadrupole couplings", "method": {"name": "r²SCAN", "program": "dft", "known_error": "In our tests on 74 crystals, 83 quadrupole couplings of various elements lay typically 10% from the measured ones, and within 25% four times in five, though small ones can be far off."}, "notes": ["The gradients are for atoms at rest. Vzz is the tensor's principal value of largest size.", "Spin–orbit coupling is left out, which can move the gradients at and beside Pb. In our tests it moved some heavy elements' by next to nothing, and Bi's in Bi₂Se₃ by over half.", "We haven't compared a gradient at Pb with measurement, so the known error doesn't cover it."], "structure": {"cell": {"a": 10.522}, "sites": [["Li", "4a", 0, 0, 0], ["Ba", "8c", 0.25, 0.25, 0.25], ["Pb", "24e", 0.2803, 0, 0]], "relaxed_in": "r²SCAN", "starting_structure": "a calculated one from the Alexandria database"}, "values": {"sites": {"Li": {"Vzz_1e21_V_per_m2": 0.0}, "Ba": {"Vzz_1e21_V_per_m2": 0.0}, "Pb": {"Vzz_1e21_V_per_m2": 10.2, "asymmetry": 0.0, "Vzz_axis": "along ⟨100⟩ (towards a neighbouring Li)"}}}, "ground_state": {"method": "r²SCAN", "program": "dft", "energy_above_hull_meV_per_atom": 11, "magnetic_order": "none"}, "notes_on_the_results": {"notes": ["Among the atoms of Pb, Vzz lies along 3 different directions.", "By Löwdin's projections, Pb's p orbital along the axis of Vzz holds 0.82 electrons, and the two across it 0.84 each on average. These counts move charge from anions to cations, so they compare only between sites with like neighbours, and to about 0.03 electron. In our tests an imbalance of under 0.2 electron followed the gradient poorly.", "The remaining notes are on the crystal's structure and ground state.", "Spin–orbit coupling takes the ground state's density of states at the Fermi level from 0.30 to 0.47 per eV per atom."]}, "run_times": {"this_property": ["r²SCAN single point with electric field gradients, 2 runs (9 atoms): 15 s (9×9×9 k-mesh) and 47 s (11×11×11 k-mesh) on 4 vCPUs (Intel Xeon).", "r²SCAN single point (9 atoms, 7×7×7 k-mesh): 20 s on 4 vCPUs (Intel Xeon).", "Together these used 5.5 vCPU-minutes."]}}